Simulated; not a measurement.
{"formula": "Co4RhS8", "space_group": "C2/m", "property": "Bader charges", "method": {"name": "r²SCAN, with Bader's analysis of the density", "program": "our DFT code", "known_error": "In our tests on over 100 crystals, our DFT code's and VASP's mean charges of an element differed by 0.01 e in the median, and by about 0.3 e at most, in perchlorates, where our DFT code's match a calculation with all the electrons."}, "notes": ["Sites are numbered by element in the order of the structure's list, and are given only where an element's atoms differ by 0.05 e or more.", "A Bader charge is not an oxidation state: in a salt it's usually smaller, and in an alloy it also counts how the atoms share the space.", "Our own script averages the atoms' charges, and gives any maximum of the density on a bond between two like atoms of a non-metal or metalloid to those atoms.", "Electrons between the atoms, as in an electride, count as an atom's unless the density has a maximum there."], "values": {"mean_charges_e": {"Co": 0.79, "Rh": 0.58, "S": -0.47}, "charges_of_unlike_sites_e": {"S1": -0.51, "S2": -0.42, "S3": -0.46}, "mean_basin_volumes_Å3": {"Co": 9.0, "Rh": 13.9, "S": 18.8}}, "structure": {"cell": {"a": 10.488, "b": 6.642, "c": 7.713, "beta": 131.79}, "sites": [["Co", "4g", 0, 0.2684, 0], ["Co", "4i", 0.2736, 0, 0.5089], ["Rh", "2c", 0, 0, 0.5], ["S", "4i", 0.0148, 0, 0.8232], ["S", "4i", 0.4619, 0, 0.166], ["S", "8j", 0.2225, 0.2407, 0.6693]], "relaxed_in": "r²SCAN", "starting_structure": "a calculated one from the Alexandria database"}, "ground_state": {"method": "r²SCAN", "program": "our DFT code", "energy_above_hull_meV_per_atom": 70, "magnetic_order": "none"}, "run_times": {"this_property": ["Our DFT code, r²SCAN single point with Bader charges (13 atoms, 448 k-points): 17 s on 16 vCPUs (AMD EPYC)."]}}